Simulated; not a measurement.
{"formula": "CaBiAuSe3", "space_group": "P2_1/m", "property": "relaxed structure and formation energy", "method": {"name": "r²SCAN+rVV10", "program": "dft"}, "notes": ["The values with spin–orbit coupling rest on a further run, with no atom moved. All the others leave it out. In our tests on four compounds of Pb, formation energies lay 0.12 eV per atom below measured enthalpies on average without the coupling, and 0.03 below with it.", "The hull is built from a list of measured and predicted phases of these elements, in the same method. Most of those were relaxed by a learned potential and then loosely by DFT, which in a few left the potential's cell as it was.", "In our tests the cohesive energies of 22 transition metals missed by 0.4 eV per atom on average, and a compound carries its elements' errors in proportion.", "Without spin–orbit coupling, which lowers free atoms of Tl, Pb, Bi and Po, the cohesive energy is too high.", "The states at the Fermi level are averaged over about 0.1 eV.", "A label such as Se1 counts that element's sites, in the structure's order.", "Our list of phases has no other structure of this formula, so none was compared."], "caution": "Some of these results are doubtful; see the notes after them.", "values": {"formation_energy_eV_per_atom": -0.881, "energy_above_hull_meV_per_atom": 95, "cohesive_energy_eV_per_atom": 3.66, "band_gap_eV": 0.0, "states_at_fermi_level_per_eV_per_atom": 0.06, "unenhanced_sommerfeld_coefficient_mJ_per_K2_per_mol_of_atoms": 0.14, "density_g_per_cm3": 7.76, "volume_Å3_per_atom": 24.36, "magnetic_order": "none", "formation_energy_with_spin_orbit_eV_per_atom": -0.837, "band_gap_with_spin_orbit_eV": 0.0, "states_at_fermi_level_with_spin_orbit_per_eV_per_atom": 0.06, "dimensions_of_bonding": 3, "is_polar": false, "nearest_neighbours_Å": {"Au–Se": 2.6, "Bi–Se": 2.75, "Ca–Se": 2.97}, "neighbours": {"Ca": "8 Se at 2.97 to 3.21 Å and 1 Au at 3.34 Å", "Bi": "5 Se (1 at 2.75, 2 at 2.82 and 2 at 3.01 Å) and 1 Au at 3.36 Å", "Au": "2 Se at 2.60 Å, 2 Au at 2.71 Å, 1 Ca at 3.34 Å and 1 Bi at 3.36 Å", "Se1": "2 Bi at 2.82 Å and 3 Ca (2 at 3.06 and 1 at 3.15 Å)", "Se2": "3 Bi (1 at 2.75 and 2 at 3.01 Å) and 2 Ca at 2.97 Å", "Se3": "2 Au at 2.60 Å (100° apart) and 3 Ca (2 at 3.15 and 1 at 3.21 Å)"}, "shortest_distances_of_other_pairs_Å": {"Ca–Bi": 3.96, "Ca–Ca": 3.99, "Bi–Bi": 3.99}, "lowest_mixture_of_other_formulas": [{"formula": "Bi2Se3", "space_group": "R-3m", "share_of_atoms": 0.417, "formation_energy_eV_per_atom": -0.439, "structure_is_from": "the Materials Project"}, {"formula": "CaSe", "space_group": "Fm-3m", "share_of_atoms": 0.333, "formation_energy_eV_per_atom": -2.337, "structure_is_from": "the Materials Project"}, {"formula": "AuSe", "space_group": "C2/m", "share_of_atoms": 0.167, "formation_energy_eV_per_atom": -0.088, "structure_is_from": "the Materials Project"}, {"formula": "Au", "share_of_atoms": 0.083}], "energy_above_that_mixture_meV_per_atom": 95}, "structure": {"cell": {"a": 8.138, "b": 3.989, "c": 10.078, "beta": 116.69}, "sites": [["Ca", "2e", 0.2662, 0.25, 0.2431], ["Bi", "2e", 0.7435, 0.25, 0.1645], ["Au", "2e", 0.1122, 0.25, 0.499], ["Se", "2e", 0.0516, 0.25, 0.8936], ["Se", "2e", 0.5467, 0.25, 0.8604], ["Se", "2e", 0.6828, 0.25, 0.4992]], "relaxed_in": "r²SCAN+rVV10", "before_relaxation": {"source": "a guess, made by putting other elements into a known structure and scaling its cell", "space_group": "P2_1/m", "cell": {"a": 8.777, "b": 4.111, "c": 9, "beta": 103.9}, "sites": [["Ca", "2e", 0.1812, 0.25, 0.2449], ["Bi", "2e", 0.667, 0.25, 0.158], ["Au", "2e", 0.0729, 0.25, 0.5797], ["Se", "2e", 0.1112, 0.25, 0.8639], ["Se", "2e", 0.5596, 0.25, 0.8298], ["Se", "2e", 0.7921, 0.25, 0.4798]]}}, "notes_on_the_results": {"notes": ["DFT reaches this structure both by itself and after a learned potential has taken the relaxation's first steps. No distortion of lower symmetry was looked for, except any that an order of spins or orbitals brings, so the crystal may be unstable against one.", "The crystal's relaxation moved far from the starting structure.", "Through its 8 Se, Ca shares faces with 2 Ca, edges with 4 Ca and 4 Bi, and corners with 4 Bi. Through its 5 Se, Bi shares edges with 4 Ca and 4 Bi, and corners with 4 Ca. That count leaves out Au.", "The formation energy is relative to fcc Ca, rhombohedral Bi, fcc Au and trigonal Se.", "No lower state came from starting with parallel spins.", "It has no gap, as the valence and conduction bands overlap, by at least 0.44 eV.", "With spin–orbit coupling it has no gap, as the valence and conduction bands overlap by at least 0.36 eV. Without it there is none, as they overlap by at least 0.44 eV. The two overlaps come from different k-points, so a change in them needn't all be the coupling's."], "on_the_method": {"known_error": "On compounds with a large volume per atom in our tests, it missed measured formation enthalpies by 0.06 eV per atom and volumes by 1.7% on average. Its competing phases and elements may have used any of our builds. Put on one zero, their energies agreed within 0.13 meV per atom in nine of ten, but about one magnetic run in fifty ended in another state."}}, "run_times": {"relaxation_and_ground_state": ["The learned potential PET-MAD, first guess at the structure, which DFT may not use (12 atoms): 17 s on 4 vCPUs (Intel Xeon).", "r²SCAN+rVV10 single point, 2 runs (12 atoms, spin-polarised): 17 s (30 k-points) and 20 s (36 k-points) on 4 vCPUs (AMD EPYC).", "r²SCAN+rVV10 single point, 4 runs (12 atoms): from 8 s (120 k-points, light settings) to 19 s (320 k-points) on 16 vCPUs (AMD EPYC), summing to 54 s.", "r²SCAN+rVV10 relaxation, 4 runs (12 atoms): from 11 s (60 k-points, 4 steps) to 30 s (120 k-points, 12 steps) on 16 vCPUs (AMD EPYC), summing to 79 s.", "r²SCAN+rVV10 single point with band energies, 3 runs (12 atoms, 144 k-points): from 11 s (bands at 35 k-points) to 17 s (bands at 234 k-points) on 16 vCPUs (AMD EPYC), summing to 40 s.", "r²SCAN+rVV10 single point with density of states (12 atoms, 72 k-points, 576-point k-mesh for the density of states): 21 s on 16 vCPUs (AMD EPYC).", "r²SCAN+rVV10+SOC single point with density of states (12 atoms, 72 k-points, 576-point k-mesh for the density of states): 52 s on 16 vCPUs (AMD EPYC).", "r²SCAN+rVV10+SOC single point with band energies (12 atoms, 72 k-points, bands at 14 k-points): 20 s on 16 vCPUs (AMD EPYC).", "Together these used 75 vCPU-minutes."]}}